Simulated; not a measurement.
{"formula": "RbKSnCl4", "space_group": "I4mm", "property": "electric field gradients and quadrupole couplings", "method": {"name": "r²SCAN+rVV10", "program": "dft", "known_error": "In our tests on 74 crystals, 83 quadrupole couplings of various elements lay typically 10% from the measured ones, and within 25% four times in five, though small ones can be far off."}, "notes": ["The gradients are for atoms at rest. Vzz is the tensor's principal value of largest size. A coupling is the size of eQVzz/h, for the isotope's tabulated quadrupole moment Q (Stone, IAEA, INDC(NDS)-0833, 2021). A site's number counts its element's sites in the structure's order.", "Spin–orbit coupling is left out, which can move the gradients at and beside Sn. In our tests it moved some heavy elements' by next to nothing, and Bi's in Bi₂Se₃ by over half.", "The remaining notes are on the crystal's structure and ground state.", "The gap of a halide in r²SCAN+rVV10 is typically 25 to 35% too narrow, by our tests.", "With spin–orbit coupling a gap in r²SCAN+rVV10 is usually too narrow, so it needn't be nearer the real one than the gap without."], "values": {"sites": {"Rb": {"Vzz_1e21_V_per_m2": -2.31, "asymmetry": 0.0, "isotope": "87Rb", "quadrupole_coupling_size_MHz": 7.47, "highest_NQR_line_MHz": 3.73}, "K": {"Vzz_1e21_V_per_m2": -1.38, "asymmetry": 0.0, "isotope": "39K", "quadrupole_coupling_size_MHz": 2.02, "highest_NQR_line_MHz": 1.01}, "Sn": {"Vzz_1e21_V_per_m2": -1.51, "asymmetry": 0.0}, "Cl1": {"Vzz_1e21_V_per_m2": 3.33, "asymmetry": 0.0, "Vzz_axis": "along c (along its bonds to K and Sn)", "isotope": "35Cl", "quadrupole_coupling_size_MHz": 6.57, "highest_NQR_line_MHz": 3.29}, "Cl2": {"Vzz_1e21_V_per_m2": 6.18, "asymmetry": 0.0, "Vzz_axis": "along c (towards a neighbouring Sn)", "isotope": "35Cl", "quadrupole_coupling_size_MHz": 12.2, "highest_NQR_line_MHz": 6.11}, "Cl3": {"Vzz_1e21_V_per_m2": 8.52, "asymmetry": 0.3, "Vzz_axis": "at right angles to c (towards a neighbouring Sn)", "isotope": "35Cl", "quadrupole_coupling_size_MHz": 16.8, "highest_NQR_line_MHz": 8.54}}}, "structure": {"cell": {"a": 5.456, "c": 16.166}, "sites": [["Rb", "2a", 0, 0, 0], ["K", "2a", 0, 0, 0.2747], ["Sn", "2a", 0, 0, 0.6386], ["Cl", "2a", 0, 0, 0.4609], ["Cl", "2a", 0, 0, 0.8056], ["Cl", "4b", 0, 0.5, 0.1452]], "relaxed_in": "r²SCAN+rVV10", "starting_structure": "a calculated one from the Alexandria database"}, "ground_state": {"method": "r²SCAN+rVV10", "program": "dft", "energy_above_hull_meV_per_atom": 93, "magnetic_order": "none"}, "notes_on_the_results": {"notes": ["By Löwdin's projections, Cl1's p orbital along the axis of Vzz holds 1.82 electrons, and the two across it 1.94 each on average; Cl2's p orbital along the axis of Vzz holds 1.77 electrons, and the two across it 1.94 each on average; Cl3's p orbital along the axis of Vzz holds 1.69 electrons, and the two across it 1.93 each on average. These counts move charge from anions to cations, so they compare only between sites with like neighbours, and to about 0.03 electron. In our tests such counts followed large changes of a gradient, but not always those of about 10%."]}, "run_times": {"this_property": ["r²SCAN+rVV10 single point with electric field gradients (7 atoms, 147 k-points): 22 s on 4 vCPUs (Intel Xeon).", "r²SCAN+rVV10 single point (7 atoms, 147 k-points): 20 s on 4 vCPUs (Intel Xeon).", "Together these used 2.8 vCPU-minutes."]}}